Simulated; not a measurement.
{"formula": "GeO2", "space_group": "Pbcn", "property": "orbital make-up of the electronic states", "method": {"name": "r²SCAN, with Löwdin's projections of the states", "program": "our DFT code", "known_error": "In our tests on 61 crystals, our DFT code and VASP agreed within 0.05 eV on a centre and 1 point on a share nine times in ten, but another choice of orbitals often changes a share by 10 to 60% of itself, and typically moves a centre by 0.1 eV, or by 0.3 for an early metal's d and 0.7 for a metal's p."}, "notes": ["Our DFT code projects the states on free atoms' orbitals, made orthogonal by Löwdin's method, and our own script averages over energy, so counts and shares are approximate.", "A shell's centre is the mean energy of the middle 80% of its filled states, over all its element's atoms, and its marks are the means around their 10% and 90% points. Its count includes its share of the bonds, so a formally empty shell has one too.", "What a shell has below the lowest energy that is counted, as in the 2s bands of N, O and F, is left out, so its count can be short.", "Energies are from the valence-band top, and states are counted down to −12 eV, or −17 for Ge 4s. A shell may have gaps between its marks, so its centre is a mean and needn't be a level. Weight in a distant band can pull a mark far out, and the centre too.", "The shares of the highest filled and the lowest empty state are means over any states that are degenerate with them. Those within 0.3 eV can differ, since a flatter band nearby can outweigh that state.", "The rest of the states lies in shells that aren't named, such as most elements' outer s, or in no orbital, as between the atoms.", "The remaining notes are on the crystal's structure and ground state.", "A crystal with this formula and space group has been made, but this one began from another, predicted structure, and needn't have the same arrangement of atoms.", "A real form can lie above another if it is made at high pressure or temperature. DFT can also misrank two forms, as r²SCAN puts rutile above anatase, and hcp Co above bcc.", "The gap in r²SCAN is typically 20 to 30% too narrow, by our tests."], "values": {"filled_shells": {"Ge 4s": {"electrons_per_atom": 0.6, "centre_eV": -8.23, "lower_mark_eV": -9.5, "upper_mark_eV": -5.2}, "Ge 4p": {"electrons_per_atom": 1.0, "centre_eV": -5.01, "lower_mark_eV": -7.3, "upper_mark_eV": -2.8}, "O 2p": {"electrons_per_atom": 5.0, "centre_eV": -3.09, "lower_mark_eV": -7.3, "upper_mark_eV": -0.7}}, "shares_within_0.3_eV_of_the_valence_band_top_percent": {"O 2p": 98, "Ge 4p": 1, "the rest": 1}, "shares_within_0.3_eV_of_the_conduction_band_bottom_percent": {"Ge 4s": 58, "O 2p": 8, "Ge 4p": 1, "the rest": 33}, "shares_of_the_highest_filled_state_percent": {"O 2p": 98, "Ge 4p": 1, "the rest": 1}, "shares_of_the_lowest_empty_state_percent": {"Ge 4s": 61, "O 2p": 4, "the rest": 35}}, "structure": {"cell": {"a": 4.341, "b": 5.31, "c": 14.433}, "sites": [["Ge", "4c", 0, 0.0516, 0.25], ["Ge", "8d", 0.0037, 0.3554, 0.084], ["O", "8d", 0.2088, 0.3724, 0.5293], ["O", "8d", 0.2123, 0.0854, 0.3621], ["O", "8d", 0.2298, 0.3243, 0.195]], "relaxed_in": "r²SCAN", "starting_structure": "a guess, made by putting other elements into another crystal's structure, and relaxing or resizing it with learned potentials"}, "ground_state": {"method": "r²SCAN", "program": "our DFT code", "energy_above_hull_meV_per_atom": 19, "magnetic_order": "none"}, "notes_on_the_results": {"notes": ["The remaining notes are on the crystal's structure and ground state.", "The crystal lies 19 meV per atom above another structure of this formula, one from the Materials Project in space group P4_2/mnm."]}, "run_times": {"this_property": ["Our DFT code, r²SCAN single point with density of states (36 atoms, 90 k-points, 572-point k-mesh for the density of states): 2.7 min on 16 vCPUs (Intel Xeon)."]}}